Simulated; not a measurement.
{"formula": "LuVO4", "space_group": "I4_1/a", "property": "point defect", "of": {"defect": "interstitial Lu"}, "method": {"name": "r²SCAN supercell at one k-point, searched from several starting structures in PBEsol, corrected for its size, and set against HSE06's band edges", "program": "VASP 6.6.1, with our DFT code for the band edges and the permittivity, and pydefect 0.10.1 for the correction", "known_error": "This sort of defect wasn't checked systematically, but donors' levels deeper than 0.1 eV were 0.4 eV from measured ones on average, and anion vacancies' 0.6 eV; formation energies were 0.5 eV off for Schottky and Frenkel pairs, nearly all in halides, and a like calculation of neutral oxygen vacancies was 0.8 eV off."}, "notes": ["Charges from +3 to −1 were calculated, in a supercell of 60 atoms whose images lie 9.6 Å apart. There, at one mean-value k-point, away from Γ, VASP relaxed 19 defect structures with PBEsol, and then, with r²SCAN, the best at each charge that the defect held. A relaxation stops, often at its first step in the second functional, once it is predicted to gain under 4 meV more in the first or 8 meV in the second, and that gain is counted. One that runs out of steps may have up to 50 meV left. The size correction (after Kumagai and Oba) uses a static permittivity of 12.2 to 17.7 by axis.", "The remaining notes are on the crystal's structure and ground state.", "A real form can lie above another if it is made at high pressure or temperature. DFT can also misrank two forms, as r²SCAN puts rutile above anatase, and hcp Co above bcc.", "In our tests on thirteen oxides of pentavalent V, the gap in r²SCAN was from 13% narrower than the measured one to 30% wider, and more often wider."], "caution": "Some of these results are doubtful; see the notes after them.", "structure": {"origin_choice": 2, "cell": {"a": 4.97, "c": 10.991}, "sites": [["Lu", "4a", 0, 0.25, 0.125], ["V", "4b", 0, 0.25, 0.625], ["O", "16f", 0.1502, 0.006, 0.2938]], "relaxed_in": "r²SCAN", "starting_structure": "a calculated one from the Materials Project"}, "values": {"host_band_gap_eV": 4.17, "stable_charges": [3, 2, 1, 0], "transition_levels": [{"charges": "+3/+2", "above_valence_band_eV": 2.57, "below_conduction_band_eV": 1.6, "kind": "electron localised at the defect"}, {"charges": "+2/+1", "above_valence_band_eV": null, "below_conduction_band_eV": null}, {"charges": "+1/0", "above_valence_band_eV": 3.29, "below_conduction_band_eV": 0.88}], "formation_energy_with_fermi_level_at_valence_band_top_eV": {"+3": -3.54, "+2": -0.97, "+1": 1.92, "0": 5.21}, "formation_energy_with_fermi_level_in_mid_gap_eV": 2.72, "growth_for_these_energies": {"favours_the_defect": "most", "chemical_potentials_from_elements_at_0_K_eV": {"Lu": -5.13}, "in_equilibrium_with": ["solid Lu₂O₃ from the Materials Project", "solid LuVO₃ from the Materials Project"]}, "opposite_growth": {"chemical_potentials_from_elements_at_0_K_eV": {"Lu": -9.04}, "in_equilibrium_with": ["O₂ gas at 1000 K and 1 bar", "solid V₂O₅ from our own calculations"], "adds_to_formation_energy_eV": 3.92}, "unpaired_electrons": {"+3": 0, "+2": 1, "+1": 2, "0": 1}, "capture_of_a_carrier": {"charge_before": 2, "captures": "hole", "zero_phonon_line_eV": 2.57, "relaxation_energy_eV": 0.71, "mean_phonon_energy_meV": 75, "huang_rhys_factor": 9.5, "classical_barrier_to_nonradiative_capture_eV": 1.22, "emission_peak_if_radiative_eV": 1.86, "emission_width_at_300_K_eV": 0.57}}, "ground_state": {"method": "r²SCAN", "program": "our DFT code", "energy_above_hull_meV_per_atom": 21, "magnetic_order": "none"}, "notes_on_the_results": {"notes": ["Aligned by the mean electrostatic potential, HSE06's valence-band top lies 0.71 eV below r²SCAN's, and its conduction-band bottom 0.56 eV above r²SCAN's, whose gap is 2.91 eV with the supercell's settings. Unless it is said below, a deep level stays put while those edges move, so its depth changes by that edge's shift.", "At the level (+3/+2) the electron is localised on a single V (one with 6 O neighbours). Its energy is taken from the orbital that it fills, in the distorted cell with that orbital empty, since r²SCAN would spread it out, and moves with the conduction-band bottom from r²SCAN to HSE06. The level (+2/+1) isn't settled, since if the localised electron comes out too deep, it comes out too near the conduction band. The crossing (+3/+1) doesn't depend on that, and lies 2.73 eV above the valence-band top.", "At a charge of +3, it has 6 O at 1.98 to 2.31 Å, and one V atom has moved 1.3 Å away from it. At a charge of +1, with two unpaired electrons and 73% of the atoms' spin on two V, it has 6 O at 1.99 to 2.39 Å, and one V atom has moved 1.4 Å away from it. At a charge of 0, with one unpaired electron and 88% of the atoms' spin on three V, it has 6 O at 2.08 to 2.15 Å. At a charge of +2 the defect has the localised electron. 78% of its orbital is on one V, with 6% on one O nearby. The V's 6 bonds to O, of 1.69 to 2.68 Å, change by between −0.05 and +0.11 Å.", "From its element at 0 K, whatever else that would form, it costs 5.13 eV less.", "At a charge of +2 the defect can capture a hole from the valence-band top, which frees 2.57 eV. The atoms then move, by 1.7 amu^½ Å in mass-weighted distance, and give 0.71 eV to phonons, so the emission peaks at 1.86 eV. Of that relaxation, 0.23 eV is the correction for the cell's size, mostly for the ions' polarisation beyond it. The motion and its forces are only those within the cell. By the forces that set off that motion, the phonons' mean energy is 75 meV, and so the Huang–Rhys factor is 9.5. That makes the band 0.54 eV wide at half its height in the cold, and 0.57 eV at 300 K. The two states' parabolas cross 1.2 eV up, which is the classical barrier to capture without light. Any error in HSE06's gap passes into these energies. Stiff modes rule the phonons' mean energy, so the Huang–Rhys factor is a lower bound. The hole is taken from its band's edge, though by this method it first traps itself in this crystal, by 0.23 eV, which would lower the zero-phonon line by as much. In our tests in GaN, this method's emission peaks were 0.15 to 0.9 eV too low.", "By this method an electron also traps itself in the perfect crystal, by 0.50 eV, so no more than the rest of its depth binds it to the defect.", "These numbers aren't settled, and are only for information. Counted from the valence-band top, the runs put the level (+2/+1) at 2.89 eV.", "With the Fermi level at the valence-band top, the formation energy is 11.06 eV at a charge of −1. By these runs that charge is never stable, and in a larger cell the defect may not keep it.", "O₂ is taken as no richer than at 1000 K and 1 bar, and all else is at 0 K. With the Fermi level less than 1.18 eV above the valence-band top its energy is below zero, so it would form until it had pushed the Fermi level back.", "The charge +2 is stable by only 0.16 eV, which is within this method's error, so it may not be stable at all. Each charge's spin was chosen at a k-point that splits degenerate levels, and in PBEsol unless another came close there, so a higher one may be the true one. Only its likeliest places were calculated, so a lower one may have been missed. Only the nearest neighbours are listed, so longer bonds may be left out. In such a compound of V, HSE06's gap may be too wide as well as too narrow, and the levels' depths err with it. The edges' error also passes into the formation energies of charged states, and of those with a shallow or localised carrier.", "The remaining notes are on the crystal's structure and ground state.", "The crystal's relaxation began in space group C2/c with 12 atoms in the primitive cell, and ended within 0.03 Å of the higher symmetry of space group I4_1/a.", "The crystal lies 21 meV per atom above another structure of this formula, a measured one (COD 9013518) in space group I4_1/amd."]}, "run_times": {"this_property": ["Our DFT code, r²SCAN single point (12 atoms, 75 k-points): 6 s on 4 vCPUs (AMD EPYC).", "Our DFT code, HSE06 single point with band energies (12 atoms, 75 k-points, bands at 2 k-points): 39 s on 16 vCPUs (AMD EPYC).", "Our DFT code, r²SCAN single point with band energies (12 atoms, 128 k-points, bands at 4 k-points): 9 s on 4 vCPUs (AMD EPYC).", "Our DFT code, r²SCAN DFPT Γ-point phonons, permittivity and Born charges with their ground state (12 atoms, 128 k-points, further k-points of its own for the field's response): 24 s on 16 vCPUs (AMD EPYC).", "pydefect, finite-size charge corrections, 27 runs: 2 to 5 s each on 4 vCPUs, summing to 80 s.", "Its runs, timed or not, include those on the perfect crystal, and any on an element, but not those behind its hull of competing phases."]}}